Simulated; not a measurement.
{"formula": "SrHf4S8", "space_group": "R-3m", "property": "relaxed structure and formation energy", "method": {"name": "r²SCAN", "program": "dft", "known_error": "On compounds other than oxides and halides in our tests, it missed measured formation enthalpies by 0.06 eV per atom and volumes by 1.6% on average. Its competing phases and elements may have used any of our builds. Put on one zero, their energies agreed within 0.13 meV per atom in nine of ten, but about one magnetic run in fifty ended in another state."}, "notes": ["A learned potential took the relaxation's first steps, and DFT finished it. No distortion of lower symmetry was looked for, except any that an order of spins or orbitals brings, so the crystal may be unstable against one.", "The values with spin–orbit coupling rest on a further run, with no atom moved. All the others leave it out.", "The hull is built from a list of measured and predicted phases of these elements, in the same method. Most of those were relaxed by a learned potential and then loosely by DFT, which in a few left the potential's cell as it was.", "In our tests the cohesive energies of 22 transition metals missed by 0.4 eV per atom on average, and a compound carries its elements' errors in proportion.", "The states at the Fermi level are averaged over about 0.1 eV.", "A label such as Hf1 counts that element's sites, in the structure's order."], "structure": {"cell": {"a": 7.23, "c": 21.398}, "sites": [["Sr", "3a", 0, 0, 0], ["Hf", "3b", 0, 0, 0.5], ["Hf", "9d", 0.5, 0, 0.5], ["S", "6c", 0, 0, 0.2347], ["S", "18h", 0.1652, 0.8348, 0.5697]], "relaxed_in": "r²SCAN", "before_relaxation": {"source": "a guess, made by putting other elements into another crystal's structure, and relaxing or resizing it with learned potentials", "space_group": "R-3m", "cell": {"a": 7.241, "c": 21.198}, "sites": [["Sr", "3a", 0, 0, 0], ["Hf", "3b", 0, 0, 0.5], ["Hf", "9d", 0.5, 0, 0.5], ["S", "6c", 0, 0, 0.2356], ["S", "18h", 0.1651, 0.8349, 0.5701]]}}, "values": {"formation_energy_eV_per_atom": -1.917, "energy_above_hull_meV_per_atom": 0, "cohesive_energy_eV_per_atom": 5.83, "band_gap_eV": 0.0, "states_at_fermi_level_per_eV_per_atom": 0.32, "unenhanced_sommerfeld_coefficient_mJ_per_K2_per_mol_of_atoms": 0.75, "density_g_per_cm3": 5.44, "volume_Å3_per_atom": 24.83, "magnetic_order": "none", "formation_energy_with_spin_orbit_eV_per_atom": -1.914, "band_gap_with_spin_orbit_eV": 0.0, "states_at_fermi_level_with_spin_orbit_per_eV_per_atom": 0.32, "dimensions_of_bonding": 3, "is_polar": false, "nearest_neighbours_Å": {"Hf–S": 2.54, "Sr–S": 2.96}, "neighbours": {"Sr": "6 S at 2.96 Å [SrS₆ octahedron, angles 76 to 104°]", "Hf1": "6 S at 2.55 Å [HfS₆ octahedron]", "Hf2": "6 S (2 at 2.54 and 4 at 2.57 Å) [HfS₆ octahedron]", "S1": "3 Hf at 2.54 Å", "S2": "3 Hf (1 at 2.55 and 2 at 2.57 Å) and 1 Sr at 2.96 Å"}, "shortest_distances_of_other_pairs_Å": {"Hf–Hf": 3.61}, "lowest_mixture_of_other_formulas": [{"formula": "SrHf3S6", "space_group": "C2/m", "share_of_atoms": 0.769, "formation_energy_eV_per_atom": -1.946, "structure_is_from": "our own calculations"}, {"formula": "HfS2", "space_group": "P-3m1", "share_of_atoms": 0.231, "formation_energy_eV_per_atom": -1.804, "structure_is_from": "the Materials Project"}], "energy_above_that_mixture_meV_per_atom": -4}, "notes_on_the_results": {"notes": ["Through its 6 S, Sr shares edges with 6 Hf, and corners with 6 Hf. Through its 6 S, Hf1 shares edges with 6 Hf, and corners with 6 Sr. Through its 6 S, Hf2 shares edges with 2 Sr and 6 Hf.", "The formation energy is relative to fcc Sr (ferromagnetic in r²SCAN, unlike the real metal; the moments lower that metal by about 8 meV per Sr atom), hcp Hf and orthorhombic S₈.", "Another structure of this formula, one from Alexandria in space group C2/m, lies 13 meV per atom above the crystal.", "The relaxed crystal is itself among the listed phases, one built by analogy with a form of BaHf₄S₈.", "No lower state came from starting with parallel or opposed spins."]}, "run_times": {"relaxation_and_ground_state": ["The learned potential PET-MAD, first guess at the structure, which DFT may not use (13 atoms): 9 s on 4 vCPUs (AMD EPYC).", "r²SCAN single point, 7 runs (13 atoms): from 11 s (100 k-points, light settings) to 26 s (320 k-points) on 4 vCPUs (AMD EPYC), summing to 2.3 min.", "r²SCAN single point, 4 runs (spin-polarised, light settings): from 10 s to 14 s (both of those: 26 atoms, 50 k-points) on 16 vCPUs (AMD EPYC), summing to 49 s.", "r²SCAN relaxation (13 atoms, 5×5×5 k-mesh, 5 steps): 12 s on 16 vCPUs (AMD EPYC).", "r²SCAN single point with band energies (13 atoms, 196 k-points, bands at 90 k-points): 18 s on 16 vCPUs (AMD EPYC).", "r²SCAN single point with density of states (13 atoms, 4×4×4 k-mesh, 8×8×8 k-mesh for the density of states): 14 s on 16 vCPUs (AMD EPYC).", "r²SCAN+SOC single point with density of states (13 atoms, 4×4×4 k-mesh, 8×8×8 k-mesh for the density of states): 26 s on 16 vCPUs (AMD EPYC).", "Together these used 42 vCPU-minutes."]}}